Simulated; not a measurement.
{"formula": "La5NiAg4", "space_group": "P4/mmm", "property": "electric field gradients and quadrupole couplings", "method": {"name": "r²SCAN", "program": "dft", "known_error": "In our tests on 74 crystals, 83 quadrupole couplings of various elements lay typically 10% from the measured ones, and within 25% four times in five, though small ones can be far off."}, "notes": ["The gradients are for atoms at rest. Vzz is the tensor's principal value of largest size. A coupling is the size of eQVzz/h, for the isotope's tabulated quadrupole moment Q (Stone, IAEA, INDC(NDS)-0833, 2021). A site's number counts its element's sites in the structure's order."], "caution": "Some of these results are doubtful; see the notes after them.", "structure": {"cell": {"a": 3.711, "c": 19.245}, "sites": [["La", "1a", 0, 0, 0], ["La", "2g", 0, 0, 0.206], ["La", "2g", 0, 0, 0.4147], ["Ni", "1d", 0.5, 0.5, 0.5], ["Ag", "2h", 0.5, 0.5, 0.103], ["Ag", "2h", 0.5, 0.5, 0.3079]], "relaxed_in": "r²SCAN", "starting_structure": "a calculated one from the Alexandria database"}, "values": {"sites": {"La1": {"Vzz_1e21_V_per_m2": -3.79, "asymmetry": 0.0, "Vzz_axis": "along c", "isotope": "139La", "quadrupole_coupling_size_MHz": 18.9, "highest_NQR_line_MHz": 4.05}, "La2": {"Vzz_1e21_V_per_m2": -5.11, "asymmetry": 0.0, "Vzz_axis": "along c", "isotope": "139La", "quadrupole_coupling_size_MHz": 25.4, "highest_NQR_line_MHz": 5.45}, "La3": {"Vzz_1e21_V_per_m2": 4.06, "asymmetry": 0.0, "Vzz_axis": "along c (towards a neighbouring La)", "isotope": "139La", "quadrupole_coupling_size_MHz": 20.2, "highest_NQR_line_MHz": 4.33}, "Ni": {"Vzz_1e21_V_per_m2": null}, "Ag1": {"Vzz_1e21_V_per_m2": null}, "Ag2": {"Vzz_1e21_V_per_m2": -0.56, "asymmetry": 0.0}}}, "ground_state": {"method": "r²SCAN", "program": "dft", "energy_above_hull_meV_per_atom": 33, "magnetic_order": "none"}, "notes_on_the_results": {"notes": ["In 10²¹ V/m², Vzz comes out as +0.32 (asymmetry 0.00) at Ni and −0.1 (asymmetry 0.00) at Ag1. That isn't given as a value, since it changes much with the k-points.", "At Ag2, a coarser mesh of k-points may change the gradient by up to a quarter, or by 0.04 × 10²¹ V/m² where it is small."]}, "run_times": {"this_property": ["r²SCAN single point with electric field gradients, 2 runs (10 atoms): 16 s (864 k-points) and 36 s (1,452 k-points) on 16 vCPUs."]}}